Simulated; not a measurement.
{"fragment": "CH3Br", "formula": "CH3Br", "face": "Al₃Sc(111)", "about": "Part of a network of reactions for the thermal atomic layer deposition of Al3Sc on itself. The slab was cut from the crystal at rev-vdW-DF2's lattice (a = 4.094 Å), and is 7.3 Å thick, with its lowest 50% of atoms held and Al and Sc outermost. In rev-vdW-DF2 it had the lowest surface energy of 9 endings of 5 low-index faces that aren't polar, each in its smallest cell, at chemical potentials midway between those of the film's equilibria with its two neighbouring solids. In rev-vdW-DF2's tests of this slab with Cl, CO and an adatom, a finer k-mesh than the energies' moved an energy of adsorption by up to 0.03 eV (2.3%), a wider cell (where the site was the same) by 0.04 eV (2.8%), and more held layers by 0.11 eV (7.6%), where the percentages are of those energies' mean size.", "method": "Plane-wave PAW DFT. rev-vdW-DF2 made the structures and vibrations, from starts that learned potentials proposed, and r²SCAN+rVV10, optB88-vdW and RPBE are single points on those structures. optB88-vdW is close kin to rev-vdW-DF2, so their agreement shows little, and RPBE has no dispersion, so it binds large fragments too weakly. A star marks what is adsorbed. Each fragment is alone in its cell on a clean face, where a film that grows is crowded and rough. Energies are electronic, with no zero-point energy unless they say so. The slab is Al48Sc16, with its lowest 32 atoms held, in a cell of 1.16 nm² by 25 Å, with a dipole correction. Its k-mesh is 2×2 shifted for structures and 3×3 shifted for energies, which are extrapolated from a Gaussian smearing of 0.2 eV. Each energy had a search for lower electronic states. rev-vdW-DF2's also tested for a magnet, and the other methods have spin only where it found one. Free molecules and solids were relaxed in rev-vdW-DF2 too, in cells and meshes of their own, and each method has one cutoff for them and the slab. Atoms count as bonded within 1.22 times the sum of their covalent radii plus 0.1 Å, and hollows of different stacking aren't told apart. Wavenumbers are with the slab held still, so by the reduced mass the stretch of a bond to one of its atoms is too low, by up to about half where that atom is much the lighter.", "search": "The learned potential PET-MAD relaxed 40 starts, which were made by docking it at random sites. It then tried 16 changes to the lowest. Another learned potential relaxed 96 more starts. DFT relaxed 5 of the proposed structures.", "known_errors": ["Against 9 binding energies of H, O and small molecules on Ru, Rh and Ir, derived from measurements, the mean absolute error was 0.33 eV (29% of the mean size) in rev-vdW-DF2, 0.49 (43%) in r²SCAN+rVV10, 0.33 (29%) in optB88-vdW and 0.29 (25%) in RPBE. In rev-vdW-DF2, all of them were too strong. RPBE's error is mostly that of NH₃ and two alkanes, which it binds too weakly or not at all. In rev-vdW-DF2, 7 differences between them of over 0.2 eV (0.61 on average) were 25% off, and 100% had the right sign. So rev-vdW-DF2 missed our pass mark (0.2 eV and 25%, with differences under 50% off and 85% right in sign). Trends between faces are barely tested. No measured case had a halogen, a precursor or a large ligand, or was on Mo or a compound.", "A random 75 early fragments were searched again, about three times as hard and from another seed. In rev-vdW-DF2 that found a state over 0.1 eV lower (3% of a mean formation energy) in 6 of them, by at most 0.8 eV. The larger ones among them had had about 50 to 65 starts on PET-MAD, where later ones have 112."], "adsorption_energy_eV": {"reaction": "CH3Br(g) → CH3Br*", "rev-vdW-DF2": -0.67, "r²SCAN+rVV10": -0.68, "optB88-vdW": -0.7, "RPBE": -0.15, "range": "0.55 eV, 100% of their mean size (0.03 eV without RPBE)", "signs": "agree"}, "formation_energy_eV": {"reaction": "CH4(g) + HBr(g) → CH3Br* + H2(g)", "rev-vdW-DF2": 0.09, "r²SCAN+rVV10": 0.16, "optB88-vdW": 0.03, "RPBE": 0.69, "range": "0.66 eV, 272% of their mean size (0.13 eV without RPBE)", "signs": "too near zero to tell"}, "desorption": {"about": "Whole, by detailed balance with an ideal gas, assuming that every collision sticks with no barrier, on 15 sites a nm². It may react sooner. The adsorbate's atoms vibrate harmonically on a rigid slab, with imaginary modes and those under 50 cm⁻¹ raised to that, which understates the entropy of what is loosely bound.", "°C": [200, 300, 400], "rev-vdW-DF2_zero_point_change_on_adsorbing_eV": 0.01, "free_energy_of_adsorption_at_10_Pa_eV": {"rev-vdW-DF2": [0.42, 0.64, 0.85], "r²SCAN+rVV10": [0.41, 0.62, 0.83], "optB88-vdW": [0.39, 0.6, 0.81]}, "log10_rate_constant_per_s": {"rev-vdW-DF2": [8.4, 9.5, 10.2], "r²SCAN+rVV10": [8.2, 9.3, 10.0], "optB88-vdW": [8.0, 9.2, 9.9], "range": [0.4, 0.3, 0.3]}, "unbound_at_this_structure_or_too_weakly_bound_for_a_rate_in": ["RPBE"]}, "in_rev-vdW-DF2": {"bonded": "Br to 1 Sc", "bonds_to_the_slab_Å": {"Br5–Sc(s)": [2.81]}, "own_bonds_Å": {"C1–H2": 1.09, "C1–H3": 1.09, "C1–H4": 1.09, "C1–Br5": 1.99}, "bader_charge_e": -0.09, "bader_charges_e": {"C1": -0.03, "H2": 0.05, "H3": 0.06, "H4": 0.06, "Br5": -0.22}, "work_function_eV": {"clean": 4.43, "with_it": 3.91}, "d_band_centre_of_the_bonded_atoms_when_clean_eV": 1.95, "largest_move_of_a_slab_atom_Å": 0.1, "wavenumbers_cm-1": "26 27 40 87 99 122 502 906 909 1245 1401 1407 2976 3096 3102", "structure_Å": "C1 0.00 0.00 3.58; H2 -0.12 -0.15 4.65; H3 1.05 0.00 3.27; H4 -0.54 0.88 3.21; Br5 -0.83 -1.58 2.69; Sc(s) -0.66 -1.30 -0.10"}, "run_times": ["a search for a fragment's poses with the learned potential PET-MAD (69 atoms): 148 s on 16 vCPUs (AMD EPYC).", "relaxations with a learned potential, and not DFT (69 atoms): 12 s on one shared H100.", "rev-vdW-DF2 relaxation of a slab, 6 runs (64 to 69 atoms): 17 to 142 s each on 16 vCPUs (AMD EPYC).", "rev-vdW-DF2 single point on a slab, with a search for lower electronic states, 3 runs (64 to 69 atoms): 14 to 205 s each on 16 vCPUs (AMD EPYC).", "r²SCAN+rVV10 single point on a slab, with a search for lower electronic states, 2 runs (64 to 69 atoms): 59 to 88 s each on 16 vCPUs (AMD EPYC).", "optB88-vdW single point on a slab, with a search for lower electronic states, 2 runs (64 to 69 atoms): 23 to 42 s each on 16 vCPUs (AMD EPYC).", "RPBE single point on a slab, with a search for lower electronic states, 2 runs (64 to 69 atoms): 12 to 28 s each on 16 vCPUs (AMD EPYC).", "rev-vdW-DF2 force constants of an adsorbate by finite differences in the DFT code (69 atoms): 429 s on 16 vCPUs (AMD EPYC)."]}